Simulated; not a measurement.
{"formula": "IrBi3", "space_group": "Im-3", "property": "Bader charges", "method": {"name": "r²SCAN+rVV10, with Bader's analysis of the density", "program": "our DFT code", "known_error": "In our tests on over 100 crystals, our DFT code's and VASP's mean charges of an element differed by 0.01 e in the median, and by about 0.3 e at most, in perchlorates, where our DFT code's match a calculation with all the electrons."}, "notes": ["A Bader charge is not an oxidation state: in a salt it's usually smaller, and in an alloy it also counts how the atoms share the space.", "Our own script averages the atoms' charges, and gives any maximum of the density on a bond between two like atoms of a non-metal or metalloid to those atoms.", "Electrons between the atoms, as in an electride, count as an atom's unless the density has a maximum there.", "The values leave out spin–orbit coupling."], "caution": "The crystal's structure or ground state is in some doubt; see the notes after the results.", "values": {"mean_charges_e": {"Ir": -0.79, "Bi": 0.26}, "mean_basin_volumes_Å3": {"Ir": 23.7, "Bi": 29.6}}, "structure": {"cell": {"a": 9.68}, "sites": [["Ir", "8c", 0.25, 0.25, 0.25], ["Bi", "24g", 0, 0.1564, 0.3364]], "relaxed_in": "r²SCAN+rVV10", "starting_structure": "a calculated one, made by putting other elements into a structure from the Materials Project or the Crystallography Open Database and relaxing it with the learned potential PET-OMat"}, "ground_state": {"method": "r²SCAN+rVV10", "program": "our DFT code", "energy_above_hull_meV_per_atom": 0, "magnetic_order": "none"}, "notes_on_the_results": {"notes": ["The remaining notes are on the crystal's structure and ground state.", "The ground state's bands, in r²SCAN+rVV10, touch or overlap only slightly, and that functional can close a real gap.", "Spin–orbit coupling takes the ground state's density of states at the Fermi level from 0.04 to 0.12 per eV per atom."]}, "run_times": {"this_property": ["Our DFT code, r²SCAN+rVV10 single point with Bader charges (16 atoms, 6×6×6 k-mesh): 22 s on 16 vCPUs (Intel Xeon)."]}}